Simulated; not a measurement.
{"formula": "CaCoF4", "space_group": "Cmmm", "property": "altermagnetism and spin splitting", "method": {"name": "r²SCAN+U (U = 2.3 eV on Co)", "program": "dft", "known_error": "Its classing of a given order agreed with a second analysis for all 137 antiferromagnets in our tests, so it is as sure as the calculated order and structure."}, "notes": ["These values belong to the calculated collinear order, which may well not be the real one, and another order would have others.", "The remaining notes are on the crystal's structure and ground state.", "In our tests on five chlorides and bromides, the gap in r²SCAN with a U was up to 1.5 eV too narrow. We have tested no fluoride, whose gap may be several eV too narrow.", "r²SCAN+U can choose the wrong magnetic order, or give one to a crystal that really has none."], "caution": "The crystal's structure or ground state is in some doubt; see the notes after the results.", "structure": {"cell": {"a": 6.916, "b": 7.024, "c": 3.376}, "sites": [["Ca", "2a", 0, 0, 0], ["Co", "2c", 0.5, 0, 0.5], ["F", "4h", 0.211, 0, 0.5], ["F", "4i", 0, 0.3202, 0]], "relaxed_in": "r²SCAN+U (U = 2.3 eV on Co)", "starting_structure": "a calculated one from the Open Quantum Materials Database"}, "values": {"is_altermagnet": false, "largest_spin_moment_within_a_sphere_μB": 2.64}, "ground_state": {"method": "r²SCAN+U", "program": "dft", "energy_above_hull_meV_per_atom": 61, "magnetic_order": "antiferromagnetic"}, "notes_on_the_results": {"notes": ["In the calculated order, spins are opposed in all of the Co–Co pairs at 3.38 Å. The real crystal's pattern can be another.", "It isn't an altermagnet, since a translation takes one spin's atoms to the other's, which makes the two spins' bands the same at every k-point. None of the orders that were searched is one.", "The remaining notes are on the crystal's structure and ground state.", "The crystal's relaxation began in space group C2/m with 6 atoms in the primitive cell, and ended within 0.03 Å of the higher symmetry of space group Cmmm.", "Another structure of this formula, one from Alexandria in space group I4_1/a, lies 37 meV per atom below the crystal."]}}